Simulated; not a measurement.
{"formula": "Au3SnP7", "space_group": "P2_1/m", "property": "point defect", "of": {"defect": "P vacancy", "site": ["P", "2e", 0.2635, 0.25, 0.7146]}, "method": {"name": "HSE06 supercell at one k-point, with the atoms held where r²SCAN left them after a search in PBEsol, and corrected for its size", "program": "VASP 6.6.1, with our DFT code for the band gap and the permittivities, and pydefect 0.10.1 for the correction"}, "caution": "Some of these results are doubtful; see the notes after them.", "structure": {"cell": {"a": 6.331, "b": 11.06, "c": 6.449, "beta": 108.72}, "sites": [["Au", "2e", 0.0715, 0.25, 0.3157], ["Au", "4f", 0.3146, 0.6, 0.6881], ["Sn", "2e", 0.69, 0.25, 0.9585], ["P", "2e", 0.2635, 0.25, 0.7146], ["P", "4f", 0.1653, 0.0788, 0.8337], ["P", "4f", 0.2004, 0.5882, 0.2908], ["P", "4f", 0.2812, 0.0917, 0.195]], "relaxed_in": "r²SCAN", "starting_structure": "a calculated one from the Materials Project"}, "values": {"host_band_gap_eV": 0.47, "stable_charges": [0, -1, -2], "further_charges_may_be_stable": true, "transition_levels": [{"charges": "0/-1", "above_valence_band_eV": null, "below_conduction_band_eV": null}, {"charges": "-1/-2", "above_valence_band_eV": null, "below_conduction_band_eV": null}]}, "ground_state": {"method": "r²SCAN", "program": "our DFT code", "energy_above_hull_meV_per_atom": 0, "magnetic_order": "none"}, "notes_on_the_results": {"notes": ["Charges from +3 to −3 were calculated, in a supercell of 66 atoms whose images lie 10.4 Å apart. There, at one mean-value k-point, away from Γ, VASP relaxed 19 defect structures with PBEsol, and then, with r²SCAN, the best at each charge that the defect held. A relaxation stops, often at its first step in the second functional, once it is predicted to gain under 4 meV more in the first or 8 meV in the second, and that gain is counted. One that runs out of steps may have up to 50 meV left. The size correction (after Kumagai and Oba) uses a static permittivity of 16.7 to 19.2 by axis, from our DFT code's perturbation theory with r²SCAN. That functional gives this crystal a direct gap of only 0.41 eV, so the permittivity is a rough one, from a coarse k-mesh that avoids the points of high symmetry. Of three sites it is on the one that is lowest at a charge of +1, by 0.03 and 0.42 eV in PBEsol. Its other charges were started only there, and on another site its levels may differ. Of the four sites that P has, only three were calculated.", "VASP then ran HSE06 on four of the defect's structures and on the perfect cell, with the atoms held. Those are the states that were stable in r²SCAN or might become so, and the hybrid hasn't tested any other charge. The valence-band top is the perfect cell's highest level, moved by r²SCAN's step from its k-point to the true top, and the gap of 0.5 eV is HSE06's by our DFT code. These values leave out spin–orbit coupling, which widens the ground state's gap by 0.02 eV.", "A carrier is widely spread in the hybrid. In so small a cell its exchange with itself and the size correction then make its level too deep, so that isn't settled. In our tests such acceptors came out 0.15 to 0.35 eV deeper than measured.", "As the Fermi level rises through the gap, the defect's charge seems to go from 0 to −1, then −2. (0/−1) isn't settled, and came out 0.06 eV above the valence-band top and 0.41 eV below the conduction-band bottom. (−1/−2) isn't settled, and came out 0.33 eV above the valence-band top and 0.14 eV below the conduction-band bottom. No positive state was found to be stable in the gap.", "Counting from the valence-band top, the study from r²SCAN's energies, in the same gap, has (0/−1) at 0.13 eV; (−1/−2) at 0.15 eV; (−2/−3) at 0.34 eV.", "At a charge of 0, with one unpaired electron and 43% of the atoms' spin on two P and three Au, its 2 nearest P (at first 2.21 Å away) move about 0.15 Å inwards, its nearest Au (at first 2.47 Å away) moves about 0.15 Å outwards, and its nearest Sn (at first 2.65 Å away) moves about 0.1 Å inwards. At a charge of −1, its 2 nearest P (at first 2.21 Å away) move about 0.1 Å inwards, its nearest Au (at first 2.47 Å away) moves about 0.1 Å outwards, and its nearest Sn (at first 2.65 Å away) moves about 0.25 Å inwards. At a charge of −2, with one unpaired electron, its 2 nearest P (at first 2.21 Å away) move about 0.15 Å inwards, its nearest Au (at first 2.47 Å away) moves about 0.1 Å outwards, and its nearest Sn (at first 2.65 Å away) moves about 0.35 Å inwards.", "At a charge of 0 a carrier has a wide orbital, which in so small a cell gains up to 0.10 eV too much by exchange with itself, so it may be bound that much less.", "That near the conduction-band bottom, and at so high a charge, (−1/−2) may not lie in the gap at all, given the error of the correction for the cell's size.", "The study in r²SCAN has these doubts, which the hybrid hasn't tested. A separate search, for the crystal's doping limits, found this defect lower, with a formation energy at the valence-band top of 1.74 eV at a charge of −1, though perhaps on another site. So a stable charge or a level may be missing or wrong here.", "The remaining notes are on the crystal's structure and ground state.", "In r²SCAN, a gap as narrow as this crystal's is often half the real one, or less."], "on_the_method": {"known_error": "This sort of defect wasn't checked systematically, but donors' levels deeper than 0.1 eV were 0.3 eV from measured ones on average, and anion vacancies' 0.5 eV."}}, "run_times": {"this_property": ["Our DFT code, r²SCAN single point (22 atoms, 24 k-points): 18 s on 4 vCPUs (AMD EPYC).", "Our DFT code, HSE06 single point with band energies, 3 runs (22 atoms, 40 k-points): from 3.0 min (bands at 4 k-points) to 4.3 min (bands at 10 k-points) on 32 vCPUs (AMD EPYC), summing to 12 min.", "Our DFT code, r²SCAN single point with band energies (22 atoms, 48 k-points, bands at 4 k-points): 10 s on 16 vCPUs (AMD EPYC).", "Our DFT code, r²SCAN DFPT permittivity and Born charges with their ground state (22 atoms, 18 k-points): 3.5 min on 16 vCPUs (AMD EPYC).", "Our DFT code, r²SCAN DFPT Γ-point phonons with their ground state (22 atoms, 18 k-points): 26 min on 16 vCPUs (AMD EPYC).", "pydefect, finite-size charge corrections, 24 runs: 2 to 4 s each on 4 vCPUs (AMD EPYC), summing to 62 s.", "Its runs, timed or not, include those on the perfect crystal, and the semilocal search for the defect's structures."]}}